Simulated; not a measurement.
{"formula": "AgIn3P2Te2", "space_group": "P-4m2", "property": "electronic permittivity and Born charges", "method": {"name": "HSE06 perturbation theory, with the ions held, on the structure from r²SCAN+rVV10", "program": "dft", "known_error": "In our tests of HSE06 on 19 crystals without moments, the electronic permittivity was typically 2% from the measured one, and at worst 35% too low."}, "notes": ["The structure's stability wasn't tested in HSE06.", "The remaining notes are on the crystal's structure and ground state.", "The ground state's two gaps alone don't show whether spin–orbit coupling has inverted the bands.", "r²SCAN+rVV10 puts Cu's and Ag's filled d levels too high, so such a compound's gap is typically 0.6 to 1.1 eV too narrow, and can close.", "With spin–orbit coupling a gap in r²SCAN+rVV10 is usually too narrow, unless the bands are inverted, so it needn't be nearer the real one than the gap without."], "caution": "Some of these results are doubtful; see the notes after them.", "values": {"electronic_permittivity": null, "refractive_index": null, "principal_refractive_indices": null, "birefringence": null, "reflectance_below_the_gap": null, "electronic_polarisability_Å3_per_formula_unit": null, "electronic_permittivity_tensor": null, "born_charges_e": null}, "structure": {"cell": {"a": 4.301, "c": 12.629}, "sites": [["Ag", "1a", 0, 0, 0], ["In", "1d", 0, 0, 0.5], ["In", "2f", 0.5, 0.5, 0.2755], ["P", "2g", 0, 0.5, 0.3877], ["Te", "2g", 0, 0.5, 0.8642]], "relaxed_in": "r²SCAN+rVV10", "starting_structure": "a calculated one, made by putting other elements into a structure from the Materials Project or the Crystallography Open Database and relaxing it with the learned potential PET-OMat"}, "ground_state": {"method": "r²SCAN+rVV10", "program": "dft", "energy_above_hull_meV_per_atom": 25, "magnetic_order": "none"}, "notes_on_the_results": {"notes": ["The numbers that follow are only as calculated, and are too unsure to count as results. The response to a field didn't converge with the k-points of our usual mesh, and no finer one was run.", "Electronic permittivity ε∞, with the ions held: 8.29 in the plane of a and b and 8.42 along c, with a mean of 8.34. Well below the gap and above the vibrations, the mean gives a refractive index of 2.887, and the birefringence is 0.021, with the higher index for a field along c.", "Born charges in e, as means over directions: Ag +1.18 (principal values +1.06, +1.06 and +1.41), In1 +2.57, In2 +2.66, P −2.66 (principal values −2.93, −2.72 and −2.35), Te −1.87 (principal values −2.33, −1.98 and −1.29).", "Where the gap without exact exchange is narrow or closed, as it is here, HSE06's electronic permittivity can be far off.", "Spin–orbit coupling may invert the bands, and these values, which leave it out, could then be far off."]}, "run_times": {"this_property": ["HSE06 single point (8 atoms, 32 k-points): 18 s on 16 vCPUs (AMD EPYC).", "HSE06 DFPT permittivity and Born charges with their ground state (8 atoms, 32 k-points): 5.1 min on 16 vCPUs (AMD EPYC).", "Together these used 87 vCPU-minutes."]}}